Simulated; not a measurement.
{"formula": "HgIn4P4S", "space_group": "R3m", "property": "shifts of the vibrations at Γ with pressure", "method": {"name": "harmonic modes at Γ, from force constants by displacements in r²SCAN+rVV10, in cells with 2% less and more volume, with the shape and atoms relaxed", "program": "The DFT code, with our own scripts for the modes and their slopes", "known_error": "In our tests on 14 insulators without moments, half of 62 measured slopes, all under 10 cm⁻¹ per GPa, were met within 0.4, and nine in ten within 1.1."}, "notes": ["A Grüneisen parameter is −d ln ν/d ln V, and a slope is that times the frequency over the bulk modulus, both at zero pressure and 0 K.", "Under 50 cm⁻¹ neither a Grüneisen parameter nor a slope counts as a value, since a small error in the forces can change them much.", "In our tests, two codes' Grüneisen parameters differed by up to 0.15 for lines above 170 cm⁻¹, and mostly by up to 0.4 for those from 90 to 150, and none under 90 was compared. For a line near 90 cm⁻¹ that pressure softens fast, they were −5.9 and −4.4.", "Polar modes are taken at their transverse frequencies.", "The values leave out spin–orbit coupling.", "The remaining notes are on the crystal's structure and ground state.", "Without spin–orbit coupling, a narrow gap in r²SCAN+rVV10 of a compound of Sb, Te, Hg or Tl can be too wide as well as too narrow."], "structure": {"cell": {"a": 4.158, "c": 51.099}, "sites": [["Hg", "3a", 0, 0, 0], ["In", "3a", 0, 0, 0.1974], ["In", "3a", 0, 0, 0.3976], ["In", "3a", 0, 0, 0.5969], ["In", "3a", 0, 0, 0.7975], ["P", "3a", 0, 0, 0.0481], ["P", "3a", 0, 0, 0.2474], ["P", "3a", 0, 0, 0.4477], ["P", "3a", 0, 0, 0.8475], ["S", "3a", 0, 0, 0.6455]], "relaxed_in": "r²SCAN+rVV10", "starting_structure": "a calculated one, made by putting other elements into a structure from the Materials Project or the Crystallography Open Database and relaxing it with the learned potential PET-OMat"}, "values": {"highest_mode_slope_cm-1_per_GPa": 6.0, "highest_mode_gruneisen_parameter": 1.2, "least_gruneisen_parameter_of_modes_from_50_cm-1": -1.6, "modes": [{"frequency_cm-1": 22, "symmetry": "E", "allowed_in": "Raman and infrared", "gruneisen_parameter": null, "slope_cm-1_per_GPa": null, "kinetic_energy_and_motion": "Hg 69%, In 22%"}, {"frequency_cm-1": 36, "symmetry": "E", "allowed_in": "Raman and infrared", "gruneisen_parameter": null, "slope_cm-1_per_GPa": null, "kinetic_energy_and_motion": "In 81%, P 19%"}, {"frequency_cm-1": 44, "symmetry": "E", "allowed_in": "Raman and infrared", "gruneisen_parameter": null, "slope_cm-1_per_GPa": null, "kinetic_energy_and_motion": "In 81%, P 19%"}, {"frequency_cm-1": 52, "symmetry": "E", "allowed_in": "Raman and infrared", "gruneisen_parameter": -1.6, "slope_cm-1_per_GPa": -1.2, "kinetic_energy_and_motion": "In 82%, P 18%"}, {"frequency_cm-1": 81, "symmetry": "A1", "allowed_in": "Raman and infrared", "gruneisen_parameter": 1.0, "slope_cm-1_per_GPa": 1.2, "kinetic_energy_and_motion": "Hg 51%, In 37%"}, {"frequency_cm-1": 96, "symmetry": "A1", "allowed_in": "Raman and infrared", "gruneisen_parameter": 1.1, "slope_cm-1_per_GPa": 1.5, "kinetic_energy_and_motion": "In 82%"}, {"frequency_cm-1": 136, "symmetry": "A1", "allowed_in": "Raman and infrared", "gruneisen_parameter": 0.9, "slope_cm-1_per_GPa": 1.8, "kinetic_energy_and_motion": "In 74%, Hg 18%"}, {"frequency_cm-1": 156, "symmetry": "A1", "allowed_in": "Raman and infrared", "gruneisen_parameter": 0.9, "slope_cm-1_per_GPa": 1.9, "kinetic_energy_and_motion": "In 95%"}, {"frequency_cm-1": 167, "symmetry": "E", "allowed_in": "Raman and infrared", "gruneisen_parameter": 2.3, "slope_cm-1_per_GPa": 5.5, "kinetic_energy_and_motion": "S 92%"}, {"frequency_cm-1": 288, "symmetry": "A1", "allowed_in": "Raman and infrared", "gruneisen_parameter": 1.37, "slope_cm-1_per_GPa": 5.8, "kinetic_energy_and_motion": "P 50%, S 28%, In 20%"}, {"frequency_cm-1": 304, "symmetry": "E", "allowed_in": "Raman and infrared", "gruneisen_parameter": 1.36, "slope_cm-1_per_GPa": 6.0, "kinetic_energy_and_motion": "P 80%, In 20%"}, {"frequency_cm-1": 307, "symmetry": "E", "allowed_in": "Raman and infrared", "gruneisen_parameter": 1.39, "slope_cm-1_per_GPa": 6.2, "kinetic_energy_and_motion": "P 81%, In 19%"}, {"frequency_cm-1": 310, "symmetry": "E", "allowed_in": "Raman and infrared", "gruneisen_parameter": 1.39, "slope_cm-1_per_GPa": 6.3, "kinetic_energy_and_motion": "P 81%, In 19%"}, {"frequency_cm-1": 312, "symmetry": "E", "allowed_in": "Raman and infrared", "gruneisen_parameter": 1.42, "slope_cm-1_per_GPa": 6.5, "kinetic_energy_and_motion": "P 82%, In 18%"}, {"frequency_cm-1": 328, "symmetry": "A1", "allowed_in": "Raman and infrared", "gruneisen_parameter": 1.2, "slope_cm-1_per_GPa": 5.7, "kinetic_energy_and_motion": "P 84%"}, {"frequency_cm-1": 333, "symmetry": "A1", "allowed_in": "Raman and infrared", "gruneisen_parameter": 1.18, "slope_cm-1_per_GPa": 5.7, "kinetic_energy_and_motion": "P 90%"}, {"frequency_cm-1": 333, "symmetry": "A1", "allowed_in": "Raman and infrared", "gruneisen_parameter": 1.17, "slope_cm-1_per_GPa": 5.7, "kinetic_energy_and_motion": "P 88%"}, {"frequency_cm-1": 341, "symmetry": "A1", "allowed_in": "Raman and infrared", "gruneisen_parameter": 1.2, "slope_cm-1_per_GPa": 6.0, "kinetic_energy_and_motion": "S 46%, P 42%; stretches In–S and Hg–P"}], "bulk_modulus_GPa": 69, "percent_change_of_axes_for_1_percent_of_volume": {"a": 0.35, "c": 0.31}}, "ground_state": {"method": "r²SCAN+rVV10", "program": "dft", "energy_above_hull_meV_per_atom": 26, "magnetic_order": "none"}, "notes_on_the_results": {"notes": ["A separate calculation of its harmonic spectrum, by frozen waves, found no imaginary mode at its own wavevectors."]}, "run_times": {"this_property": ["r²SCAN+rVV10 relaxation in a fixed cell, 5 runs (10 atoms, 196 k-points): from 6 s (1 step) to 15 s (5 steps) on 16 vCPUs (AMD EPYC), summing to 54 s.", "r²SCAN+rVV10 finite-difference Γ-point phonons with their ground state, 4 runs (10 atoms): from 92 s (196 k-points) to 4.0 min (675 k-points) on 16 vCPUs (AMD EPYC), summing to 12 min.", "Together these used 3.5 vCPU-hours."]}}